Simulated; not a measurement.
{"formula": "KLiMnBr4", "space_group": "P2_1/m", "property": "magnetic ground state among collinear orders", "method": {"name": "r²SCAN+U+rVV10 (U = 1.7 eV on Mn)", "program": "dft", "known_error": "On oxides and halides with a U in our tests, it told rightly whether a magnet has a net moment or is an antiferromagnet in 158 of 184, missed measured ordered moments by 0.3 μB on average, and gave an order to 10 of 11 that really have none. Its competing phases and elements may have used any of our builds. Put on one zero, their energies agreed within 0.13 meV per atom in nine of ten, but about one magnetic run in fifty ended in another state."}, "notes": ["The moments are spins alone, and a site's is that within a sphere whose radius is about 0.4 of its atom's shortest bond.", "A label such as Br2 counts that element's sites, in the structure's order.", "In our tests on five chlorides and bromides, the gap in r²SCAN with a U was up to 1.5 eV too narrow."], "caution": "Some of these results are doubtful; see the notes after them.", "values": {"magnetic_order": "antiferromagnetic", "kind_of_order_is_decided_in_this_method": true, "net_moment_μB_per_formula_unit": 0.0, "site_moments_μB": {"Mn": [4.42, -4.42], "Br2": [0.03, -0.03]}, "list_of_orders": [{"order": "the ground state's order (spins opposed in all of the Mn–Mn pairs at 5.52 Å, all at 5.63 Å, none at 6.56 Å and all at 7.07 Å)", "energy_meV_per_magnetic_atom": -3.4}, {"order": "spins opposed in all of the Mn–Mn pairs at 5.52 Å, all at 5.63 Å, none at 6.56 Å and none at 7.07 Å", "energy_meV_per_magnetic_atom": -3.0}, {"order": "spins opposed in all of the Mn–Mn pairs at 5.52 Å, none at 5.63 Å, all at 6.56 Å and all at 7.07 Å", "energy_meV_per_magnetic_atom": -2.4}, {"order": "spins opposed in half of the Mn–Mn pairs at 5.52 Å, half at 5.63 Å, all at 6.56 Å and half at 7.07 Å", "energy_meV_per_magnetic_atom": -2.1}, {"order": "parallel spins", "energy_meV_per_magnetic_atom": 0}]}, "structure": {"cell": {"a": 6.56, "b": 7.445, "c": 8.567, "beta": 101.91}, "sites": [["K", "2e", 0.2097, 0.25, 0.0674], ["Li", "2e", 0.3029, 0.25, 0.6597], ["Mn", "2e", 0.7978, 0.25, 0.6518], ["Br", "2e", 0.485, 0.25, 0.4292], ["Br", "2e", 0.6196, 0.25, 0.8916], ["Br", "4f", 0.0633, 0.0017, 0.7254]], "relaxed_in": "r²SCAN+U+rVV10 (U = 1.7 eV on Mn)", "starting_structure": "a calculated one from the Alexandria database"}, "ground_state": {"method": "r²SCAN+U+rVV10", "program": "dft", "energy_above_hull_meV_per_atom": 74}, "notes_on_the_results": {"notes": ["By their coarse meshes of k-points, the list's energies can be several meV off.", "The crystal's relaxation moved far from the starting structure.", "Spins are opposed in all of the Mn–Mn pairs at 5.52 Å and in all at 5.63 Å. The spins form alternating (010) layers, 3.7 Å apart.", "This is the lowest state found from 15 collinear starts. The list's distances and energies, per Mn, are from rougher runs with fewer k-points, on the structure relaxed from parallel spins. With the full k-points, and relaxed only where that promised a gain, this state lies 3.4 meV per Mn below parallel spins. Relaxing this order promised next to no gain, so its structure is the one to which the parallel start relaxed. The list leaves out further states, from −2.1 up."]}}